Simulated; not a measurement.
{"formula": "Ca2PdGe2", "space_group": "C2/m", "property": "orbital make-up of the electronic states", "method": {"name": "r²SCAN, with Löwdin's projections of the states", "program": "our DFT code", "known_error": "In our tests on 61 crystals, our DFT code and VASP agreed within 0.05 eV on a centre and 1 point on a share nine times in ten, but another choice of orbitals often changes a share by 10 to 60% of itself, and typically moves a centre by 0.1 eV, or by 0.3 for an early metal's d and 0.7 for a metal's p."}, "notes": ["Our DFT code projects the states on free atoms' orbitals, made orthogonal by Löwdin's method, and our own script averages over energy, so counts and shares are approximate.", "A shell's centre is the mean energy of the middle 80% of its filled states, over all its element's atoms, and its marks are the means around their 10% and 90% points. Its count includes its share of the bonds, so a formally empty shell has one too.", "Energies are from the Fermi level, and states are counted down to −12 eV, or −17 for Ge 4s and Ge 4p. A shell may have gaps between its marks, so its centre is a mean and needn't be a level. Weight in a distant band can pull a mark far out, and the centre too.", "Densities of states are of both spins, and are converged to about 5%, except beside narrow peaks and in dips. Those at the Fermi level are averaged over about 0.1 eV, so beside a steep edge they take in its tail.", "The rest of the states lies in shells that aren't named, such as most elements' outer s, or in no orbital, as between the atoms. Most metals' empty p shells aren't projected on, so their neighbours' counts and shares take in part of that weight.", "The empty d shell of Ca is projected on for the shares, and not for the counts.", "The d shell of Ca is wide enough to take in part of the neighbours' states, so its weight at the Fermi level can be too high."], "structure": {"cell": {"a": 10.666, "b": 4.404, "c": 10.535, "beta": 118.25}, "sites": [["Ca", "4i", 0.0084, 0, 0.3267], ["Ca", "4i", 0.1886, 0, 0.1107], ["Pd", "4i", 0.2722, 0, 0.6453], ["Ge", "4i", 0.3604, 0, 0.4427], ["Ge", "4i", 0.4851, 0, 0.113]], "relaxed_in": "r²SCAN", "starting_structure": "a calculated one from the Open Quantum Materials Database"}, "values": {"filled_shells": {"Pd 4d": {"electrons_per_atom": 9.4, "centre_eV": -3.2, "lower_mark_eV": -4.2, "upper_mark_eV": -1.8}, "Ge 4s": {"electrons_per_atom": 1.6, "centre_eV": -8.32, "lower_mark_eV": -9.9, "upper_mark_eV": -3.9}, "Ge 4p": {"electrons_per_atom": 3.5, "centre_eV": -2.23, "lower_mark_eV": -4.9, "upper_mark_eV": -0.4}}, "states_at_the_fermi_level_per_eV_per_atom": 0.35, "mean_states_per_eV_per_atom_in_ranges_from_the_fermi_level": {"−1.5 to 0 eV": 0.57, "−0.3 to 0 eV": 0.47, "0 to 0.3 eV": 0.34, "0 to 1.5 eV": 0.31}, "shares_at_the_fermi_level_percent": {"Ge 4p": 49, "Ca 3d": 28, "Pd 4d": 14, "Ge 4s": 2, "the rest": 7}, "states_at_the_fermi_level_per_eV_per_atom_of_its_element": {"Ca 3d": 0.24, "Pd 4d": 0.24, "Ge 4s": 0.019, "Ge 4p": 0.44}}, "ground_state": {"method": "r²SCAN", "program": "our DFT code", "energy_above_hull_meV_per_atom": 4, "magnetic_order": "none"}, "notes_on_the_results": {"notes": ["Within 1.5 eV of the Fermi level the density of states, per eV and atom and averaged over about 0.1 eV, is highest (0.72) at −1.10 eV. Within 1.5 eV of the Fermi level it is lowest (0.16) at +1.10 eV."]}, "run_times": {"this_property": ["Our DFT code, r²SCAN single point with density of states, 2 runs (10 atoms, 9×9×9 k-mesh, 17×17×17 k-mesh for the density of states): 1.7 to 1.8 min each on 16 vCPUs (AMD EPYC).", "Of these, the runs added for the analysis of the shells (methods run: r²SCAN) used 28 vCPU-minutes.", "Of these, the runs added for the analysis of the Fermi level (methods run: r²SCAN) used 27 vCPU-minutes.", "A calculation may also rest on runs that weren't added for it."]}}